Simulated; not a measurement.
{"compound": "Cu(C4H2Cl6N3)2", "formula": "C8H4Cl12CuN6", "g_per_mol": 673.1, "ligands_with_charges_guessed_from_their_bond_lengths": {"C4H2Cl6N3": "N=C(N=C([NH-])C(Cl)(Cl)Cl)C(Cl)(Cl)Cl, bound by 2 N"}, "crystal": "The start is a measured structure (at 296 K, Shikhaliyev et al., 2012, doi:10.1107/S1600536812036124; COD 2236056). As it's used here, it's in P-1 and is made of molecules, with 1 C8H4Cl12CuN6 in a primitive cell.", "method": "Plane-wave PAW DFT in VASP 6.6.1, at 520 eV, without spin–orbit coupling. rev-vdW-DF2 relaxed the crystal, with its cell and in its starting symmetry unless a mode at Γ proved clearly unstable, and the free molecule. r²SCAN-D4, r²SCAN+rVV10 and, in all but the dearest crystals, PBE0-D4 are single points on those structures. The compound is taken to stay this crystal and to evaporate whole: melting, other crystal forms, the loss of a ligand and decomposition weren't calculated, so a value doesn't show that it can be sublimed. Each molecule is in a cube that keeps it over 9 Å from its images, with a dipole correction. The crystal's k-mesh is 3×2×2 for its energies, in a primitive cell of 5.9×8.9×10.8 Å. PBE0's exact exchange is cut off at 7 Å in both phases. No larger or smaller molecule was tried in the vapour. Every method shares rev-vdW-DF2's harmonic vibrations. The crystal has no thermal expansion or disorder, which overstates the entropy of sublimation and the pressure. The gas is ideal, with one conformer and any mirror image. Above its melting point the real pressure is the liquid's, which is lower. The vibrations come from finite differences, of 0.007 Å in the gas and 0.015 Å in the crystal, in a cell of 93 atoms at one k-point, with Phonopy and no dipole–dipole correction. Imaginary modes count as real, and none as under 8 cm⁻¹. By our own approximation, each group that can turn has a weak further spring, so that its entropy tends to a free rotor's and doesn't grow without limit.", "known_errors": ["In a check against measurements, rev-vdW-DF2 met our marks for enthalpies and temperatures, but missed our mark for changes between like compounds. They're mostly halides, carbonyls, cyclopentadienyls and β-diketonates, with no amide or alkoxide. Some vibrations, single points and gases' shapes were redone after its first scores.", "On 69 measured crystals the enthalpy's mean error was 13% in rev-vdW-DF2, 13% in r²SCAN-D4, 19% in r²SCAN+rVV10 and 11% in PBE0-D4, with biases of +8%, +3%, +17% and +3%. Part of that is the measurements', as two of one compound differ by 13% on average, in the 39 that have several. In rev-vdW-DF2 the change between 92 like pairs was off by 14 kJ/mol (81% of its mean size), with the right sign in 40 of the 53 changes of 10 kJ/mol or more.", "On 29, the kelvins at which a measured pressure is reached were off by 8%, 12%, 8% and 12%, in that order of methods, and the pressures by a mean 1.0, 1.6, 1.0 and 1.7 powers of ten. For the 16 metal-organics, hypothetical packings included, log10 of the calculated pressure over the measured one averaged +1.2, +1.9, +0.1 and +2.4, and 9 M(acac)3's entropies of sublimation were 12 to 20% too high, which r²SCAN+rVV10's high enthalpies offset.", "Hypothetical packings were off by 24% in 25 enthalpies and 15% in 6 temperatures, in rev-vdW-DF2. The worst temperature, ZrBr4's, was off by -44%.", "A second DFT program, our DFT code, repeated 44 early crystals' static energies on the same structures. It differed by a mean 1.5% in r²SCAN+rVV10, but was always lower in rev-vdW-DF2: by 4 to 7% for compounds with carbon, and by up to 18% for halides.", "In small crystals, 680 eV (six tested) or finer grids (five) moved the static energies by 0.6% at most. Another 3 Å on the least vacuum and the mesh's least repeat (eleven) moved them by up to 0.3%, or 2% in SbI3. A larger cell for the vibrations moved six crystals' entropies by up to 1.6%, and their lowest optical modes by up to 7%, but in 39 whose first cell had forces of over 0.04 eV/Å it moved the entropy by up to 6%, and in 17 of those a low mode by 10 to 58%. ", "For a random 30 early molecules of over 35 atoms, a longer search of the gas's shapes, from another seed, gained at most 0.6 kJ/mol (0.3% of the static energy). "], "spin": {"net_unpaired_electrons": "1", "about": "The lowest that was found in r²SCAN, for the molecule in its starting shape. It's held in both phases, with the crystal's molecules parallel.", "others_in_kJ_per_mol_above_it": {"3": 307}}, "sublimation": [{"change": "Cu(C4H2Cl6N3)2, crystal → Cu(C4H2Cl6N3)2, gas", "static_energy_kJ_per_mol": {"rev-vdW-DF2": 175.6, "r²SCAN-D4": 158.0, "r²SCAN+rVV10": 184.3, "PBE0-D4": 163.9, "range": "26.3 kJ/mol, 15% of their mean size"}, "enthalpy_at_298_K_kJ_per_mol": {"rev-vdW-DF2": 171.4, "r²SCAN-D4": 153.9, "r²SCAN+rVV10": 180.1, "PBE0-D4": 159.7, "range": "26.2 kJ/mol, 16% of their mean size"}, "entropy_at_298_K_and_1_bar_J_per_mol_K": 273, "zero_point_change_kJ_per_mol": -1.9}], "vapour_pressure_over_the_crystal": {"°C": [25, 200, 250, 300], "log10_Pa": {"r²SCAN-D4": [-7.7, 2.2, 3.8, 5.1], "r²SCAN+rVV10": [-12.3, -0.7, 1.1, 2.7], "PBE0-D4": [-8.7, 1.5, 3.2, 4.5]}, "K_at_which_it_is_133_Pa_(1_Torr)": {"rev-vdW-DF2": 527, "r²SCAN-D4": 472, "r²SCAN+rVV10": 554, "PBE0-D4": 490, "range": "82 K, 16% of their mean size"}}, "parts_of_the_first_static_energy_kJ_per_mol": {"parting_the_rigid_molecules_in_rev-vdW-DF2": 185.6, "their_relaxing_in_the_gas_in_rev-vdW-DF2": -10.0, "the_D4_term_of_r²SCAN-D4": 104.8, "the_D4_term_of_PBE0-D4": 193.2}, "in_rev-vdW-DF2": {"mean_bonds_Å": {"measured": {"Cu–N": 1.936}, "relaxed_crystal": {"Cu–N": 1.949}, "gas": {"Cu–N": 1.942}}, "crystal": {"density_g_per_cm3": 2.074, "short_contacts_between_molecules_Å": {"Cl···Cl": 3.45, "Cl···N": 3.39, "Cl···C": 3.68, "Cu···Cl": 3.31}, "lowest_optical_modes_at_Γ_cm-1": "22 26 34 36 43 46 49 50 66 68 69 79", "space_group": "P-1", "hall_symbol": "-P 1", "cell_Å_and_degrees": [5.895, 8.923, 10.796, 98.44, 98.274, 102.679], "fractional_sites": "Cu 0.0000 0.0000 0.0000; Cl 0.1922 0.8053 0.2151; Cl 0.2827 0.6056 0.0005; Cl 0.5679 0.6433 0.2517; Cl 0.5758 0.2765 0.3697; Cl 0.0013 0.1872 0.4760; Cl 0.0360 0.4388 0.3312; N 0.6641 0.9992 0.2218; N 0.6997 0.8686 0.0201; N 0.9809 0.1496 0.1457; C 0.6074 0.8807 0.1234; C 0.8347 0.1263 0.2250; C 0.4167 0.7410 0.1449; C 0.8590 0.2533 0.3446; H 0.6201 0.7681 0.9551; H 0.0965 0.2579 0.1680"}, "gas": {"Cu(C4H2Cl6N3)2": {"search": "The learned potential OrbMol-v2 relaxed 16 shaken starts, with any groups turned, and no other isomer tried. DFT relaxed the shape that it has in the crystal's start, and the potential's lowest. They ended within 0.3 kJ/mol.", "ligand_atoms_at_bonding_distance": "Cu has 4 N", "dipole_D_in_r²SCAN": 0.0, "symmetry_within_0.3_Å": {"symmetry_number": 4, "is_chiral": true}, "lowest_modes_cm-1": "8 11 13 14 15 29 31 53 67 67 74 78", "structure_Å": "Cu 0.000 0.000 0.000; Cl -4.064 0.864 -3.438; Cl -2.965 -1.816 -3.367; Cl -5.064 -1.087 -1.508; Cl -3.689 3.935 -0.103; Cl -4.672 1.978 1.831; Cl -2.289 3.525 2.400; Cl 3.986 -3.532 -0.852; Cl 5.004 -0.954 -1.775; Cl 2.845 -2.264 -3.194; Cl 3.749 -1.893 3.386; Cl 2.409 0.555 4.161; Cl 4.750 0.690 2.459; N -3.115 1.013 -0.573; N 3.115 -1.013 0.573; N -1.408 -0.493 -1.245; N -1.183 1.335 0.768; N 1.366 -0.921 -1.029; N 1.225 0.078 1.506; C -2.604 0.033 -1.314; C -2.409 1.597 0.391; C 2.569 -1.235 -0.619; C 2.444 -0.396 1.542; C -3.629 -0.485 -2.365; C -3.226 2.715 1.103; C 3.557 -1.965 -1.575; C 3.298 -0.265 2.837; H -1.253 -1.238 -1.930; H -0.863 1.926 1.541; H 1.182 -1.204 -1.996; H 0.935 0.515 2.386"}}}, "doubts": ["Some of these results are doubtful; see the notes after them."], "notes_on_the_results": {"doubts": ["Free Cu(C4H2Cl6N3)2 has 4 modes under 15 cm⁻¹ in size. Unless it's only a group's turning, such a mode swings too far in the harmonic model, and each may overstate the pressure two to four times."]}, "run_times": ["r²SCAN single point on a molecule, to choose its spin, in VASP, 2 runs (31 atoms): 207 to 340 s each on 16 vCPUs (AMD EPYC).", "rev-vdW-DF2 relaxation of a crystal and its cell in VASP (31 atoms): 897 s on 16 vCPUs (AMD EPYC).", "rev-vdW-DF2 force constants of a crystal by finite differences in VASP, 2 runs (93 atoms): 4,334 to 4,391 s each on 16 vCPUs (AMD EPYC).", "phonons and free energies from the force constants, in Phonopy (31 atoms): 3 s on 4 vCPUs (Intel Xeon).", "single points on a crystal, up to r²SCAN+rVV10, in VASP (31 atoms): 650 s on 16 vCPUs (AMD EPYC).", "single points on a crystal, up to PBE0, in VASP (31 atoms): 4,569 s on 32 vCPUs (AMD EPYC).", "rev-vdW-DF2 single point on a molecule in its crystal's shape, in VASP (31 atoms): 462 s on 16 vCPUs (AMD EPYC).", "a search of a molecule's shapes, with the learned potential OrbMol-v2 (31 atoms): 37 s on 8 vCPUs (AMD EPYC).", "rev-vdW-DF2 relaxation of a molecule in VASP, 2 runs (31 atoms): 3,448 to 5,653 s each on 16 vCPUs (AMD EPYC).", "rev-vdW-DF2 force constants of a molecule by finite differences in VASP, 2 runs (31 atoms): 6,713 to 10,572 s each on 16 vCPUs (AMD EPYC, Intel Xeon).", "single points on a molecule, up to r²SCAN+rVV10, in VASP (31 atoms): 1,239 s on 16 vCPUs (AMD EPYC).", "single points on a molecule, up to PBE0, in VASP (31 atoms): 1,271 s on 16 vCPUs (AMD EPYC)."]}